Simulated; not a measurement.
{"formula": "SiO2", "space_group": "Cmcm", "property": "spin–orbit splittings at the band edges", "method": {"name": "r²SCAN with spin–orbit coupling", "program": "dft", "known_error": "In our tests on 11 semiconductors with no atom heavier than tellurium, r²SCAN's split-off energies were typically 5% under the measured ones (in Carrier and Wei, arXiv:cond-mat/0403409), while its gaps are usually too narrow, and its spin splittings have had only one test against measurement (Sakano et al., arXiv:1205.3005)."}, "notes": ["The bands, and so the gap, were made self-consistent with spin–orbit coupling, with no atom moved.", "The crystal has an inversion, which with time reversal keeps every level twofold, so no band's spins are split.", "The remaining notes are on the crystal's structure and ground state.", "A crystal with this formula and space group has been made, but this one began from another, predicted structure, and needn't have the same arrangement of atoms.", "The gap in r²SCAN is typically 20 to 30% too narrow, by our tests."], "caution": "The crystal's structure or ground state is in some doubt; see the notes after the results.", "values": {"r²SCAN_gap_without_the_coupling_eV": 6.18, "r²SCAN_gap_with_the_coupling_eV": 6.18, "valence_top_at": "Γ", "conduction_bottom_at": "Γ", "valence_spin_splitting_meV": 0, "valence_spin_splitting_coefficient_α_eV_Å": 0, "conduction_spin_splitting_meV": 0, "conduction_spin_splitting_coefficient_α_eV_Å": 0}, "measured": ["Measured on SiO2 (amorphous): band gap 8.8 eV (photoconductivity threshold taken as the gap).", "Measured on SiO2 (amorphous, fused silica): band gap 9.0 eV (298 K)."], "structure": {"cell": {"a": 9.61, "b": 10.325, "c": 8.999}, "sites": [["Si", "16h", 0.1638, 0.1352, 0.0755], ["O", "8d", 0.25, 0.25, 0], ["O", "8e", 0.2084, 0, 0], ["O", "8f", 0, 0.161, 0.0504], ["O", "8g", 0.1991, 0.1294, 0.25]], "relaxed_in": "r²SCAN", "starting_structure": "a calculated one from the Open Quantum Materials Database"}, "ground_state": {"method": "r²SCAN", "program": "dft", "energy_above_hull_meV_per_atom": 21, "magnetic_order": "none"}, "notes_on_the_results": {"notes": ["Without the coupling, neither edge is a threefold level that lies clear of the other bands, so no split-off energy is given.", "The remaining notes are on the crystal's structure and ground state.", "The crystal lies 21 meV per atom above another structure of this formula, a measured one (COD 9005017) in space group P3_221."]}, "run_times": {"this_property": ["r²SCAN+SOC single point with band energies (24 atoms, 32 k-points, with a search for the band edges over many further k-points): 21 s on 16 vCPUs (Intel Xeon)."]}}